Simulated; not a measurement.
{"series": "A surface atom takes a neighbour's end group (the surface: Si₀.₅Ge₀.₅(100)-(2×1), with one X on each dimer atom; the site: atom 52, (*Ge)GeX₃; the atom's end groups: X₃; the atom's bonds to the solid: 1; the earlier steps: 2 × X₂; the group that moves: X)", "what_changes": "the halogen X", "about": "These values are gathered from the members' own records, and the series may have further members that aren't given here. A pair of members is compared in the methods that have both. The methods disagree on it if two put it in opposite orders, each by more than any stated margin, and it's otherwise too close to tell if one is within that margin. Signs are counted likewise. A percentage is null where the mean size is within the margin. Agreement between methods doesn't show that they're right.", "quantities": [{"quantity": "the reaction energy, in eV", "methods_and_checks": [{"for": ["F"], "about": "Plane-wave PAW DFT on slabs in the DFT code, with no zero-point terms. A learned potential proposed the structures, r²SCAN+rVV10 converged them, and any other method is a single point on those. Against seven measured activation energies of eliminations from silanes, halodisilanes and germanes in the gas, r²SCAN+rVV10 with zero-point terms was off by 0.18 eV on average (8%), and missed our mark on the changes between like reactions (0.28 eV off, or about 100% of their mean size). On those molecules ωB97M-V (7%) and CCSD(T) (5%) met our marks. Taking SiF₂, SiCl₂, GeCl₂ or GeBr₂ out of a whole dimer on a perfect (100) terrace needed about twice the energy that their measured desorption temperatures imply (2.1 eV or 93% more, for an assumed prefactor of 10¹⁴ per second), which missed our mark, so a real face probably loses them by another route. RPBE has no dispersion term, so can put a state that dispersion binds, as it does a large adsorbed molecule, far too high. The methods' agreement is therefore also counted without it. A value “on a cluster” is a hybrid's on the slab, corrected to the named method on a cluster that is cut from it, and so isn't independent of that hybrid's."}, {"for": ["Cl"], "about": "Plane-wave PAW DFT on slabs in the DFT code, with no zero-point terms. A learned potential proposed the structures, r²SCAN+rVV10 converged them, and any other method is a single point on those. Against seven measured activation energies of eliminations from silanes, halodisilanes and germanes in the gas, r²SCAN+rVV10 with zero-point terms was off by 0.18 eV on average (8%), and missed our mark on the changes between like reactions (0.28 eV off, or about 100% of their mean size). On those molecules ωB97M-V (7%) and CCSD(T) (5%) met our marks. Taking SiF₂, SiCl₂, GeCl₂ or GeBr₂ out of a whole dimer on a perfect (100) terrace needed about twice the energy that their measured desorption temperatures imply (2.1 eV or 93% more, for an assumed prefactor of 10¹⁴ per second), which missed our mark, so a real face probably loses them by another route. RPBE has no dispersion term, so can put a state that dispersion binds, as it does a large adsorbed molecule, far too high. The methods' agreement is therefore also counted without it."}], "members": [{"member": "F", "note": "Its own record lists a doubt. Earlier steps left its group in a pit, and the value includes the relief of any strain there.", "r²SCAN+rVV10": 1.66, "HSE06-D3(BJ)": 1.48, "rev-vdW-DF2": 1.22, "RPBE": 0.06, "ωB97M-V on a cluster": 1.84}, {"member": "Cl", "note": "Its own record lists a doubt. Earlier steps left its group in a pit, and the value includes the relief of any strain there. Its layer is crowded, and the value includes that strain or its relief.", "r²SCAN+rVV10": -0.21, "HSE06-D3(BJ)": 0.0, "rev-vdW-DF2": -0.39, "RPBE": -2.66}], "agreement": {"margin": 0.03, "all methods but RPBE and ωB97M-V on a cluster": {"on_each_member's_sign": {"agree": 1, "disagree": 0, "too_close_to_tell": 1}, "on_each_pair's_order": {"agree": 1, "disagree": 0}}, "all methods": {"on_each_member's_sign": {"agree": 1, "disagree": 0, "too_close_to_tell": 1}, "on_each_pair's_order": {"agree": 1, "disagree": 0}}, "HSE06-D3(BJ) against r²SCAN+rVV10": {"on_each_member's_sign": {"agree": 1, "disagree": 0, "too_close_to_tell": 1}, "on_each_pair's_order": {"agree": 1, "disagree": 0}, "mean_difference": 0.015, "mean_absolute_difference_as_percent_of_the_mean_size": 20.9, "mean_absolute_difference_in_changes_between_members_as_percent_of_their_mean_size": 20.9}, "rev-vdW-DF2 against r²SCAN+rVV10": {"on_each_member's_sign": {"agree": 2, "disagree": 0}, "on_each_pair's_order": {"agree": 1, "disagree": 0}, "mean_difference": -0.31, "mean_absolute_difference_as_percent_of_the_mean_size": 33.2, "mean_absolute_difference_in_changes_between_members_as_percent_of_their_mean_size": 13.9}, "RPBE against r²SCAN+rVV10": {"on_each_member's_sign": {"agree": 2, "disagree": 0}, "on_each_pair's_order": {"agree": 1, "disagree": 0}, "mean_difference": -2.02, "mean_absolute_difference_as_percent_of_the_mean_size": 216.6, "mean_absolute_difference_in_changes_between_members_as_percent_of_their_mean_size": 45.5}}}]}